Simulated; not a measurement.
{"formula": "HgIn2UI6", "space_group": "P1", "property": "Bader charges", "method": {"name": "r²SCAN+U (U = 1 eV on uranium), with Bader's analysis of the density", "program": "our DFT code", "known_error": "In our tests on over 100 crystals, our DFT code's and VASP's mean charges of an element differed by 0.01 e in the median, and by about 0.3 e at most, in perchlorates, where our DFT code's match a calculation with all the electrons."}, "notes": ["A Bader charge is not an oxidation state: in a salt it's usually smaller, and in an alloy it also counts how the atoms share the space.", "Our own script averages the atoms' charges, and gives any maximum of the density on a bond between two like atoms of a non-metal or metalloid to those atoms.", "The values leave out spin–orbit coupling.", "The remaining notes are on the crystal's structure and ground state.", "The ground state's moments on uranium are the spins alone, without the orbital moments that spin–orbit coupling brings. The real moments on uranium, and their order, may be quite different, or they may vanish.", "An order of f orbitals can distort a crystal far more here than it really does.", "In our tests on UO₂, CeO₂ and CeF₃, the gap in r²SCAN+U was about 1 to 3 eV too narrow (against the measured gaps in Chen and Kaltsoyannis, J. Phys. Chem. C 126, 11426, 2022; Lukens et al., Chemical Science, 2023; and Itoh et al., Journal of Luminescence, 2009).", "r²SCAN+U can choose the wrong magnetic order, or give one to a crystal that really has none."], "caution": "The crystal's structure or ground state is in some doubt; see the notes after the results.", "values": {"mean_charges_e": {"Hg": -0.04, "In": 0.67, "U": 2.02, "I": -0.55}, "mean_basin_volumes_Å3": {"Hg": 38.9, "In": 32.4, "U": 22.0, "I": 51.6}}, "structure": {"cell": {"a": 8.178, "b": 8.318, "c": 8.48, "alpha": 83.72, "beta": 62.64, "gamma": 63.08}, "sites": [["Hg", "1a", 0, 0, 0], ["In", "1a", 0.1695, 0.9992, 0.2882], ["In", "1a", 0.3566, 0.5805, 0.9539], ["U", "1a", 0.0786, 0.5061, 0.6156], ["I", "1a", 0.2899, 0.2637, 0.8253], ["I", "1a", 0.3339, 0.7084, 0.5506], ["I", "1a", 0.4168, 0.258, 0.2712], ["I", "1a", 0.727, 0.7407, 0.9559], ["I", "1a", 0.8461, 0.2836, 0.664], ["I", "1a", 0.8779, 0.7629, 0.4099]], "relaxed_in": "r²SCAN+U (U = 1 eV on uranium)", "starting_structure": "a calculated one from the Alexandria database"}, "ground_state": {"method": "r²SCAN+U", "program": "our DFT code", "energy_above_hull_meV_per_atom": 79, "magnetic_order": "antiferromagnetic", "kind_of_order_is_decided_in_this_method": false}, "notes_on_the_results": {"notes": ["The basins leave out 4% of the cell, where the density is under 0.001 electrons per bohr³.", "The remaining notes are on the crystal's structure and ground state.", "The crystal's relaxation began in space group R3 with 10 atoms in the primitive cell, and didn't keep that symmetry.", "The magnetic order is undecided, since the lowest states are too close to rank with confidence.", "The ground state's band edges weren't searched for again with spin–orbit coupling, so its gap with that may be too wide."]}, "run_times": {"this_property": ["Our DFT code, r²SCAN+U single point with Bader charges (20 atoms, 60 k-points, spin-polarised): 3.9 min on 16 vCPUs (Intel Xeon)."]}}